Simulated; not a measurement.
{"formula": "GeO2", "space_group": "P4_2/mnm", "property": "point defect", "of": {"defect": "interstitial Ge"}, "method": {"name": "r²SCAN supercell at one k-point, searched from several starting structures in PBEsol, relaxed in VASP, given its energies by single points in our DFT code, corrected for its size, and set against HSE06's band edges", "program": "VASP 6.6.1 for the supercells' structures, with our DFT code for their energies, our DFT code for the band edges and the permittivity, and pydefect 0.10.1 for the correction", "known_error": "This sort of defect wasn't checked systematically, but donors' levels deeper than 0.1 eV were 0.4 eV from measured ones on average, and anion vacancies' 0.6 eV; formation energies were 0.5 eV off for Schottky and Frenkel pairs, nearly all in halides, and a like calculation of neutral oxygen vacancies was 0.8 eV off. All those tests but the oxygen vacancies' had VASP's energies for the supercells, and not our DFT code's. The cells weren't relaxed again in our DFT code, which would usually change the energies only slightly. A capture's relaxation and emission peak are more sensitive to that."}, "notes": ["Charges from +4 to 0 were calculated, in a supercell of 96 atoms whose images lie 10.5 Å apart. There, at one mean-value k-point, away from Γ, VASP relaxed 22 defect structures with PBEsol, and then, with r²SCAN, the best at each charge that the defect held. A relaxation stops, often at its first step in the second functional, once it is predicted to gain under 4 meV more in the first or 8 meV in the second, and that gain is counted. One that runs out of steps may have up to 50 meV left. The size correction (after Kumagai and Oba) uses a static permittivity of 10.4 to 14.1 by axis.", "The remaining notes are on the crystal's structure and ground state.", "The gap in r²SCAN is typically 20 to 30% too narrow, by our tests."], "caution": "Some of these results are doubtful; see the notes after them.", "structure": {"cell": {"a": 4.411, "c": 2.87}, "sites": [["Ge", "2a", 0, 0, 0], ["O", "4f", 0.306, 0.306, 0]], "relaxed_in": "r²SCAN", "starting_structure": "a calculated one from the Materials Project"}, "values": {"host_band_gap_eV": 3.73, "stable_charges": [4, 2, 1, 0], "further_charges_may_be_stable": true, "transition_levels": [{"charges": "+4/+2", "above_valence_band_eV": 2.49, "below_conduction_band_eV": 1.25}, {"charges": "+2/+1", "above_valence_band_eV": null, "below_conduction_band_eV": null}, {"charges": "+1/0", "above_valence_band_eV": 3.71, "below_conduction_band_eV": 0.02, "kind": "shallow donor"}], "formation_energy_with_fermi_level_at_valence_band_top_eV": {"+4": -4.81, "+3": -1.9, "+2": 0.16, "+1": null, "0": null}, "formation_energy_with_fermi_level_in_mid_gap_eV": 2.66, "growth_for_these_energies": {"favours_the_defect": "most", "chemical_potentials_from_elements_at_0_K_eV": {"Ge": 0.0}, "in_equilibrium_with": ["elemental Ge"]}, "opposite_growth": {"chemical_potentials_from_elements_at_0_K_eV": {"Ge": -3.25}, "in_equilibrium_with": ["O₂ gas at 1000 K and 1 bar"], "adds_to_formation_energy_eV": 3.25}, "capture_of_a_carrier": {"charge_before": 2, "captures": "hole", "zero_phonon_line_eV": 2.07, "relaxation_energy_eV": null, "mean_phonon_energy_meV": null, "huang_rhys_factor": null, "classical_barrier_to_nonradiative_capture_eV": null, "emission_peak_if_radiative_eV": null, "emission_width_at_300_K_eV": null}}, "ground_state": {"method": "r²SCAN", "program": "our DFT code", "energy_above_hull_meV_per_atom": 0, "magnetic_order": "none"}, "notes_on_the_results": {"notes": ["Aligned by the mean electrostatic potential, HSE06's valence-band top lies 0.93 eV below r²SCAN's, and its conduction-band bottom 0.32 eV above r²SCAN's, whose gap is 2.48 eV with the supercell's settings. Unless it is said below, a deep level stays put while those edges move, so its depth changes by that edge's shift.", "The formation energies and levels are from single points in our DFT code with r²SCAN, at the same k-point, on the structures that VASP relaxed: the perfect cell's and the defect's at charges of +4, +3, +2 and 0. The elements' energies are our DFT code's too, as the chemical potentials are. The structures, the spins, the orbitals that decide which states count, the band masses and the relaxation that follows a capture are VASP's. So are r²SCAN's own gap and band edges above.", "The level (+4/+2) takes more than one electron at once (negative U), and there the charge +3 lies 0.42 eV higher. The level (+1/0) is shallow: no deeper state of its electron was found by a search that began in PBEsol, and a hydrogen-like model with a calculated band mass of 0.27 free-electron masses binds it by roughly 0.022 eV.", "At a charge of +2, it has 4 O at 1.78 to 1.99 Å, and one Ge atom has moved 1.1 Å away from it. At a charge of +4, it has 4 O at 1.73 to 1.83 Å, and one Ge atom has moved 1.6 Å away from it.", "At a charge of +2 the defect can capture a hole from the valence-band top, which frees 2.07 eV. The energy that the atoms then give to phonons is too sensitive to the small forces that were left on the initial structure, so it isn't given, and nor is what follows from it. Any error in HSE06's gap passes into these energies. This capture is at the level (+3/+2), 2.07 eV above the valence-band top and 1.67 eV below the conduction-band bottom. That isn't among the levels above, since the state at a charge of +3 misses being stable by 0.42 eV where it comes nearest. In that state, with one unpaired electron and 75% of the atoms' spin on two Ge and four O, it has 4 O at 1.75 to 1.91 Å, and one Ge atom has moved 1.2 Å away from it.", "No run was made at a negative charge, since the search stops where PBEsol shows no level of the defect's own for more electrons, so such a state isn't ruled out. No search was made for a distortion that traps its electron on the host's atoms, and one so light is taken to stay free.", "O₂ is taken as no richer than at 1000 K and 1 bar, and all else is at 0 K. With the Fermi level near enough to the valence-band top its energy is below zero, so it would form until it had pushed the Fermi level back.", "The size correction reaches 2.9 eV, so the energy at a charge of +4 and +3 is less sure. Each charge's spin was chosen in PBEsol, at a k-point that splits degenerate levels, so a higher one may be the true one. Only the nearest neighbours are listed, so longer bonds may be left out. HSE06 often makes so wide a gap too narrow, by a few tenths of an eV or, in the widest, by over 2 eV, so levels may lie further from one edge or both than is given, and one just inside the true gap may be missed. The edges' error also passes into the formation energies of charged states, and of those with a shallow or localised carrier.", "At some charges this defect may be lower with a carrier that traps itself beside it, since such a trap wasn't sought at every charge. So the values that this is likeliest to change aren't given, and the others are for the structures that were found.", "The remaining notes are on the crystal's structure and ground state.", "The crystal's relaxation began in space group Pnnm with 6 atoms in the primitive cell, and ended within 0.03 Å of the higher symmetry of space group P4_2/mnm."]}, "run_times": {"this_property": ["Our DFT code, r²SCAN single point, 6 runs: from 4 s (6 atoms, 160 k-points) to 51 s (97 atoms, 1 k-point, spin-polarised, charged cell) on 4 vCPUs, summing to 3.1 min.", "Our DFT code, HSE06 single point (6 atoms, 200 k-points): 8 s on 16 vCPUs (AMD EPYC).", "Our DFT code, r²SCAN single point with band energies (6 atoms, 490 k-points, bands at 4 k-points): 6 s on 4 vCPUs (AMD EPYC).", "Our DFT code, r²SCAN DFPT Γ-point phonons, permittivity and Born charges with their ground state (6 atoms, 250 k-points, further k-points of its own for the field's response): 23 s on 4 vCPUs (AMD EPYC).", "pydefect, finite-size charge corrections, 21 runs: 2 to 3 s each on 4 vCPUs (AMD EPYC), summing to 61 s.", "Its runs, timed or not, include those on the perfect crystal, and any on an element, but not those behind its hull of competing phases."]}}